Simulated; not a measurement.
{"formula": "RbPbBiBr6", "space_group": "P-31c", "property": "Bader charges", "method": {"name": "r²SCAN+rVV10, with Bader's analysis of the density", "program": "our DFT code", "known_error": "In our tests on over 100 crystals, our DFT code's and VASP's mean charges of an element differed by 0.01 e in the median, and by about 0.3 e at most, in perchlorates, where our DFT code's match a calculation with all the electrons."}, "notes": ["A Bader charge is not an oxidation state: in a salt it's usually smaller, and in an alloy it also counts how the atoms share the space.", "Our own script averages the atoms' charges, and gives any maximum of the density on a bond between two like atoms of a non-metal or metalloid to those atoms.", "The values leave out spin–orbit coupling.", "The remaining notes are on the crystal's structure and ground state.", "Without spin–orbit coupling, the gap in r²SCAN+rVV10 of a compound of Pb, Bi or Po can be far wider than the real one, as it is in PbTe and Bi₂Te₃.", "With spin–orbit coupling a gap in r²SCAN+rVV10 is usually too narrow, so it needn't be nearer the real one than the gap without."], "structure": {"cell": {"a": 7.629, "c": 14.049}, "sites": [["Rb", "2b", 0, 0, 0], ["Pb", "2c", "1/3", "2/3", 0.25], ["Bi", "2d", "2/3", "1/3", 0.25], ["Br", "12i", 0.0155, 0.3816, 0.6285]], "relaxed_in": "r²SCAN+rVV10", "starting_structure": "a calculated one from the Alexandria database"}, "values": {"mean_charges_e": {"Rb": 0.86, "Pb": 1.21, "Bi": 1.54, "Br": -0.6}, "mean_basin_volumes_Å3": {"Rb": 29.7, "Pb": 25.6, "Bi": 22.1, "Br": 43.6}}, "ground_state": {"method": "r²SCAN+rVV10", "program": "our DFT code", "energy_above_hull_meV_per_atom": 37, "magnetic_order": "none"}, "notes_on_the_results": {"notes": ["The basins leave out 4% of the cell, where the density is under 0.001 electrons per bohr³."]}, "run_times": {"this_property": ["Our DFT code, r²SCAN+rVV10 single point with Bader charges (18 atoms, 75 k-points): 10 s on 16 vCPUs (AMD EPYC)."]}}